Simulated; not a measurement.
{"formula": "SrFe2(P2O7)2", "space_group": "P-1", "property": "magnetic ground state among collinear orders", "method": {"name": "r²SCAN+U (U = 2.5 eV on Fe)", "program": "dft", "known_error": "On oxides and halides with a U in our tests, it told rightly whether a magnet has a net moment or is an antiferromagnet in 158 of 184, missed measured ordered moments by 0.3 μB on average, and gave an order to 10 of 11 that really have none."}, "notes": ["The moments are spins alone, and a site's is that within a sphere whose radius is about 0.4 of its atom's shortest bond.", "A label such as Fe1 counts that element's sites, in the structure's order.", "In our tests on oxides, the gap in r²SCAN with a U missed measured ones by 0.5 eV on average, and was about as often too wide as too narrow."], "caution": "Some of these results are doubtful; see the notes after them.", "structure": {"cell": {"a": 4.815, "b": 7.147, "c": 7.847, "alpha": 89.92, "beta": 87.62, "gamma": 72.84}, "sites": [["Sr", "1a", 0, 0, 0], ["Fe", "1b", 0, 0, 0.5], ["Fe", "1e", 0.5, 0.5, 0], ["P", "2i", 0.0362, 0.3794, 0.2446], ["P", "2i", 0.3815, 0.2307, 0.7012], ["O", "2i", 0.0895, 0.1932, 0.3444], ["O", "2i", 0.1116, 0.6473, 0.9202], ["O", "2i", 0.1793, 0.1008, 0.7077], ["O", "2i", 0.1897, 0.4473, 0.6509], ["O", "2i", 0.313, 0.4331, 0.2084], ["O", "2i", 0.3821, 0.8203, 0.4358], ["O", "2i", 0.4918, 0.2401, 0.8821]], "relaxed_in": "r²SCAN+U (U = 2.5 eV on Fe)", "starting_structure": "a measured one from the Crystallography Open Database"}, "values": {"magnetic_order": "ferrimagnetic", "kind_of_order_is_decided_in_this_method": true, "net_moment_μB_per_formula_unit": 0.0, "site_moments_μB": {"Fe1": 4.06, "Fe2": -4.04, "O1": 0.06, "O2": -0.07, "O3": 0.05, "O5": -0.07, "O6": 0.07, "O7": -0.05}, "list_of_orders": [{"order": "the ground state's order (spins opposed in none of the Fe1–Fe1 pairs at 4.81 Å, all of the Fe1–Fe2 pairs at 5.30 Å, all at 5.44 Å and none of the Fe1–Fe1 pairs at 7.15 Å)", "energy_meV_per_magnetic_atom": -13.6}, {"order": "spins opposed in all of the Fe1–Fe1 pairs at 4.81 Å, none of the Fe1–Fe2 pairs at 5.30 Å, none at 5.44 Å and all of the Fe1–Fe1 pairs at 7.15 Å", "energy_meV_per_magnetic_atom": -11.2}, {"order": "spins opposed in all of the Fe1–Fe1 pairs at 4.81 Å, none of the Fe1–Fe2 pairs at 5.30 Å, all at 5.44 Å and none of the Fe1–Fe1 pairs at 7.15 Å", "energy_meV_per_magnetic_atom": -9.2}, {"order": "parallel spins", "energy_meV_per_magnetic_atom": 0}]}, "ground_state": {"method": "r²SCAN+U", "program": "dft", "energy_above_hull_meV_per_atom": 0}, "notes_on_the_results": {"notes": ["By their coarse meshes of k-points, the list's energies can be several meV off.", "Its opposed Fe moments are equal, as in an antiferromagnet, and it counts as ferrimagnetic only because no symmetry relates their sites. Spins are parallel out to 4.81 Å, and opposed in all of the Fe1–Fe2 pairs at 5.30 Å and in all at 5.44 Å.", "This is the lowest state found from 13 collinear starts. The list's distances and energies, per Fe, are from rougher runs with fewer k-points, on the structure relaxed from parallel spins. With the full k-points, and relaxed only where that promised a gain, this state lies 13.6 meV per Fe below parallel spins. The list leaves out further states, from −8.3 up."]}}